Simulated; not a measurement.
{"step": "Ru(CO)4* → Ru(CO)3* + CO*", "covered_by": "O*, 8 in the cell, or 7.9 a nm²", "face": "Ru(0001)", "about": "Part of a network of reactions for the thermal atomic layer deposition of Ru on itself. The slab was cut from the crystal at rev-vdW-DF2's lattice (a = 2.711, c = 4.276 Å), and is 6.4 Å thick, with its lowest 50% of atoms held. In rev-vdW-DF2's tests of this slab with Cl, CO and an adatom, a finer k-mesh than the energies' moved an energy of adsorption by up to 0.01 eV (0.5%), a wider cell (where the site was the same) by 0.01 eV (0.6%), and more held layers by 0.07 eV (3.3%), where the percentages are of those energies' mean size.", "method": "Plane-wave PAW DFT in our DFT code. rev-vdW-DF2 made the structures and vibrations, from starts that learned potentials proposed, and r²SCAN+rVV10, optB88-vdW and RPBE are single points on those structures. optB88-vdW is close kin to rev-vdW-DF2, so their agreement shows little. RPBE has no dispersion, so it binds large fragments too weakly, to the slab and to each other. A star marks what is adsorbed. Energies are electronic, with no zero-point energy unless they say so. PET-MAD ran with D3 dispersion. The slab is Ru64, with its lowest 32 atoms held, in a cell of 1.02 nm² by 25 Å, with a dipole correction. Its k-mesh is 2×2 shifted for structures and 3×3 shifted for energies, which are extrapolated from a Gaussian smearing of 0.2 eV. Each energy had a search for lower electronic states. rev-vdW-DF2's also tested for a magnet, and the other methods have spin only where it found one. In a bond or a structure the slab's atoms are marked (s) and the layer's (l), and z is from the slab's highest atom under the layer alone. Atoms count as bonded within 1.22 times the sum of their covalent radii plus 0.1 Å, and hollows of different stacking aren't told apart. Wavenumbers are with the slab held still, so by the reduced mass the stretch of a bond to one of its atoms is too low, by up to about half where that atom is much the lighter. The layer is held still too, so the stretch of a heavy atom's bond to one of its light atoms can be several times too low. The layer's copies are spectators, and whatever the equation names is added to them. Every structure has that same count, which stay whole on the slab but are arranged anew, and its energy is taken against the layer alone, as its own search arranged it, which needn't be the lowest way. What is added can squeeze the spectators into the rest of a small cell, which can cost more than on a wide face at this coverage. Only a metal atom that is added, bare or in a complex, may bond to spectators, and not if one of its ligands is their like. Any other bond to one counts as another species, and so as another step. Whether such a layer would form, or last at a process's temperature, isn't tested here. Each reactant and product is at its lowest found, in a cell of its own with the whole layer. But Ru(CO)4* was sought by landing the free molecule, so a lower form may lie behind a barrier. A path may pass through such a form, and the values still count from the given one.", "the_layer_alone_in_rev-vdW-DF2": {"copies_by_their_bonds": {"O to 3 Ru": 8}}, "search": "The learned potential PET-MAD began 18 scans and 40 guesses with the bonds half made, tried tops in 64 further arrangements of the spectators, and refined the lowest. DFT tried 3 of its lowest paths, and a lower one may exist. Moves between sites, of the spectators too, are taken to be faster than the step.", "known_errors": ["Against 15 barriers of small molecules on Ru, Rh, Ir and NiAl, derived from measurements (three are those of functionals that match molecular beams, one of them RPBE), the mean absolute error was 0.41 eV (46% of the mean size) in rev-vdW-DF2, 0.50 (55%) in r²SCAN+rVV10, 0.35 (39%) in optB88-vdW and 0.16 (18%) in RPBE. On average rev-vdW-DF2 put the 7 from the gas 0.56 eV (77%) too low, the 5 splittings on the surface 0.29 eV (31%) too low and the 3 recombinations 0.28 eV (22%) too high. In rev-vdW-DF2, 29 differences between them of over 0.2 eV (0.87 on average) were 58% off, and 86% had the right sign. So rev-vdW-DF2 missed our pass mark (0.2 eV and 25%, with differences under 50% off and 85% right in sign). RPBE met it. Trends between faces are barely tested. No measured case had a halogen, a precursor or a large ligand, or was on Mo or a silicide.", "In all 26 whole reactions that were checked against tabulated enthalpies (of metal halides, carbonyls and RuO₄), all four methods put the way from the gaseous precursor to the film too far uphill, by a mean 1.6 to 1.9 eV a molecule (47% to 57% of the mean size). Their spread doesn't show this error, and how it's shared among the steps is unknown.", "That check is of clean faces. Among spectators only two values were checked, water's binding among O on Ru and CO's barrier to burning among O on Rh (with 0.44 of a layer, against the measured 0.5), and the mean absolute error was 0.18 eV (20% of the mean size) in rev-vdW-DF2, 0.33 (37%) in r²SCAN+rVV10, 0.18 (21%) in optB88-vdW and 0.27 (30%) in RPBE. These are too few for a pass.", "A lower arrangement may exist. A fragment that is no step's reactant has seldom had such a start.", "Of 161 random states and tops on covered faces, a search twice as long from another seed found one lower by over 0.1 eV for 29 (18%), by 1.12 eV at most, and only a higher one for 25. It found one for 1 of the 2 that had none.", "In 14 random cases with no spin in the narrower cells, VASP's r²SCAN+rVV10 gave the saddles' heights over their two ends within 0.008 eV of this program's on average (1.0% of their mean size), and 0.04 eV at worst."], "outcome": "The top is a saddle that was converged on DFT's forces, with a negative curvature along its mode. DFT relaxations from its two sides gave the structures before and after it. Those could stop at 0.05 eV/Å, so either may be a shelf and no true minimum.", "top_above_the_reactants_eV": {"covered": {"rev-vdW-DF2": 0.18, "r²SCAN+rVV10": 0.21, "optB88-vdW": 0.15, "RPBE": 0.1, "range": "0.11 eV, 69% of their mean size (0.06 eV without RPBE)"}, "clean": {"rev-vdW-DF2": 0.24, "r²SCAN+rVV10": 0.36, "optB88-vdW": 0.1, "RPBE": -0.13}}, "top_above_the_free_molecule_eV": {"covered": {"rev-vdW-DF2": -2.56, "r²SCAN+rVV10": -3.0, "optB88-vdW": -2.48, "RPBE": -0.79, "range": "2.21 eV, 100% of their mean size (0.52 eV without RPBE)", "signs": "agree"}, "clean": {"rev-vdW-DF2": -3.94, "r²SCAN+rVV10": -4.5, "optB88-vdW": -3.81, "RPBE": -2.25}}, "top_above_the_products_eV": {"covered": {"rev-vdW-DF2": 0.25, "r²SCAN+rVV10": 0.33, "optB88-vdW": 0.32, "RPBE": 0.47, "range": "0.22 eV, 64% of their mean size (0.08 eV without RPBE)"}, "clean": {"rev-vdW-DF2": 0.73, "r²SCAN+rVV10": 0.81, "optB88-vdW": 0.69, "RPBE": 0.59}}, "reaction_energy_eV": {"covered": {"rev-vdW-DF2": -0.07, "r²SCAN+rVV10": -0.12, "optB88-vdW": -0.17, "RPBE": -0.37, "range": "0.30 eV, 164% of their mean size (0.10 eV without RPBE)", "signs": "agree"}, "clean": {"rev-vdW-DF2": -0.49, "r²SCAN+rVV10": -0.46, "optB88-vdW": -0.59, "RPBE": -0.72}}, "rise_of_the_top_from_the_clean_face_eV": {"rev-vdW-DF2": 1.38, "r²SCAN+rVV10": 1.5, "optB88-vdW": 1.32, "RPBE": 1.46, "range": "0.18 eV, 13% of their mean size (0.18 eV without RPBE)", "signs": "agree"}, "entrance": "PET-MAD pressed the molecule through the layer onto the slab and lifted it off in several ways, and DFT relaxed only the highest point of the lowest one or two, with the height of its centre held and springs that keep its bonds from stretching far, which can raise it. A point whose layer then moved by over 0.8 Å is passed over, so the easiest way in may be lower. It lay 3.9 Å from the slab, and at -0.43 eV against the free molecule in rev-vdW-DF2. So no clear barrier over the gas was seen, but the potential may hide one further in.", "rates": {"about": "By transition-state theory, at kT/h over the highest in free energy of the top and the two sides, with no tunnelling, diffusion or count of equivalent paths. Where two fragments meet, a constant is per site, and is to be multiplied by both coverages. The adsorbate's atoms vibrate harmonically on a rigid slab, with imaginary modes and those under 50 cm⁻¹ raised to that, which understates the entropy of what is loosely bound. They leave out the layer's own vibrations and the entropy of its arrangements.", "°C": [200, 300, 400], "forward": {"rev-vdW-DF2_zero_point_change_to_the_top_eV": -0.01, "rev-vdW-DF2_prefactor_over_the_top_at_300_°C_per_s": "5.3e+12", "log10_rate_constant_per_s": {"rev-vdW-DF2": [10.8, 11.2, 11.4], "r²SCAN+rVV10": [10.5, 10.9, 11.2], "optB88-vdW": [11.2, 11.5, 11.7], "RPBE": [11.7, 11.9, 12.0], "range": [1.2, 1.0, 0.8], "range_without_RPBE": [0.7, 0.6, 0.5]}}, "backward": {"rev-vdW-DF2_zero_point_change_to_the_top_eV": -0.04, "rev-vdW-DF2_prefactor_over_the_top_at_300_°C_per_s": "7.4e+11", "log10_rate_constant_per_s": {"rev-vdW-DF2": [9.6, 10.0, 10.3], "r²SCAN+rVV10": [8.8, 9.3, 9.7], "optB88-vdW": [8.9, 9.4, 9.8], "RPBE": [7.3, 8.1, 8.7], "range": [2.3, 1.9, 1.6], "range_without_RPBE": [0.8, 0.7, 0.6]}}, "from_the_gas": {"about": "Of an ideal gas that is trapped at every collision, and then either leaves or takes this step, on 15 sites a nm². It assumes a free way to where the path begins, which may be a ready hole in the layer, so the real chance may be orders of magnitude lower.", "collisions_per_site_and_s_at_10_Pa": [5500.0, 5000.0, 4600.0], "log10_chance_per_collision_if_the_way_in_is_free": {"rev-vdW-DF2": [0.0, 0.0, 0.0], "r²SCAN+rVV10": [0.0, 0.0, 0.0], "optB88-vdW": [0.0, 0.0, 0.0], "RPBE": [0.0, -0.1, -0.4], "range": [0.0, 0.1, 0.4], "range_without_RPBE": [0.0, 0.0, 0.0]}}}, "in_rev-vdW-DF2": {"apart": {"Ru(CO)4*": "Ru to 3 Ru; C to 3 Ru; C to 1 Ru", "Ru(CO)3*": "Ru to 3 Ru; Ru to a spectator's O", "CO*": "C to 1 Ru"}, "along_the_path": {"before": {"eV_against_the_top_on_the_structures_mesh": -0.18, "parting_Ru1–O5_Å": 2.26, "bonded": "Ru to 3 Ru; C to 3 Ru; C to 1 Ru"}, "top": {"eV_against_the_top_on_the_structures_mesh": 0.0, "parting_Ru1–O5_Å": 2.93, "bonded": "Ru to 3 Ru; C to 2 Ru; C to 1 Ru"}, "after": {"eV_against_the_top_on_the_structures_mesh": -0.02, "parting_Ru1–O5_Å": 3.47, "bonded": "Ru to 3 Ru; C to 2 Ru; C to 1 Ru"}}, "at_the_top": {"bonds_to_the_slab_Å": {"Ru1–Ru(s)": [2.58, 2.71, 2.99], "C4–Ru(s)": [2.03, 2.07], "C8–Ru(s)": [2.11]}, "own_bonds_Å": {"Ru1–C2": 1.9, "C2–O3": 1.15, "C4–O5": 1.19, "Ru1–C6": 1.91, "C6–O7": 1.15, "Ru1–C8": 1.96, "C8–O9": 1.18}, "bader_charge_e": -0.22, "bader_charges_e": {"Ru1": 0.59, "C2": 0.98, "O3": -1.06, "C4": 0.69, "O5": -1.06, "C6": 0.98, "O7": -1.06, "C8": 0.77, "O9": -1.07}, "work_function_eV": {"the_layer_alone": 6.06, "with_it": 6.18}, "wavenumbers_cm-1": "66i 37 51 59 66 81 88 103 153 181 213 333 351 362 369 378 389 421 436 442 475 498 537 1734 1794 2000 2040", "to_the_nearest_spectators_Å": ["C4–O(l) 2.94", "O9–O(l) 2.94", "C4–O(l) 2.96"], "structure_Å": "Ru1 0.00 0.00 2.16; C2 1.19 0.80 3.42; O3 1.89 1.33 4.15; C4 2.11 -2.11 1.52; O5 2.03 -2.04 2.70; C6 -0.95 -0.97 3.50; O7 -1.55 -1.53 4.30; C8 -1.26 1.50 2.02; O9 -1.90 2.17 2.75; Ru(s) -0.91 1.28 -0.05; Ru(s) 0.47 -1.08 -0.14; Ru(s) 1.69 1.21 0.01; Ru(s) 1.76 -3.39 -0.01; Ru(s) 3.12 -1.14 -0.01; O(l) 1.80 -5.01 1.21; O(l) -0.93 4.46 1.17; O(l) 4.48 -0.34 1.22"}}, "notes": ["On the clean face, the Ru–O distance is already 2.52 Å in the minimum before the saddle, which is past what counts as a bond. ", "Where a top lies below the reactants or the products, the barrier is only the rise to the higher of those."], "doubts": ["Some of these results are doubtful; see the notes after them."], "notes_on_the_results": {"doubts": ["Ru(CO)4* has a ligand that touches its Ru only by another atom than the usual C, which is 2.63 Å away.", "Ru(CO)4* on the clean face has a ligand that touches its Ru only by another atom than the usual C, which is 2.64 Å away.", "In rev-vdW-DF2 1 of 5 starts of Ru(CO)4* on the clean face didn't stay as they were. The lowest of those became Ru(CO)3* + CO*, 0.22 eV above the given state, which may be short-lived.", "On PET-MAD 18 of 112 starts of Ru(CO)4* on the clean face broke up, so it may split as it lands. Its state is only the lowest that stayed whole.", "Ru(CO)3* on the clean face has a ligand that touches its Ru only by another atom than the usual C, which is 2.60 Å away."]}, "run_times": ["a search for a fragment's layers with the learned potential PET-MAD (82 atoms): 707 s on 16 vCPUs (AMD EPYC).", "anneals by molecular dynamics, and relaxations with a learned potential, and not DFT (72 atoms): 100 s on one shared H100.", "relaxations with a learned potential, and not DFT (72 atoms): 1 s on one shared H100.", "rev-vdW-DF2 relaxation of a slab in our DFT code, 4 runs (72 atoms): 32 to 37 s each on 16 vCPUs (AMD EPYC).", "rev-vdW-DF2 single point on a slab in our DFT code, with a search for lower electronic states, 4 runs (72 to 81 atoms): 24 to 331 s each on 16 vCPUs (AMD EPYC).", "a search for a fragment's poses with the learned potential PET-MAD (73 atoms): 1,491 s on 16 vCPUs (AMD EPYC).", "a search for a step's saddles with the learned potential PET-MAD, 2 runs (73 to 81 atoms): 792 to 1,505 s each on 16 vCPUs (AMD EPYC).", "a search for a fragment's poses among spectators with the learned potential PET-MAD (81 atoms): 548 s on 16 vCPUs (Intel Xeon).", "rev-vdW-DF2 search for a saddle and its ends in our DFT code, with the learned potential PET-MAD choosing the steps (81 atoms): 1,220 s on 16 vCPUs (Intel Xeon).", "r²SCAN+rVV10 single point on a slab in our DFT code, with a search for lower electronic states, 2 runs (72 to 81 atoms): 116 to 137 s each on 16 vCPUs (AMD EPYC).", "optB88-vdW single point on a slab in our DFT code, with a search for lower electronic states, 2 runs (72 to 81 atoms): 36 to 245 s each on 16 vCPUs (AMD EPYC, Intel Xeon).", "RPBE single point on a slab in our DFT code, with a search for lower electronic states, 2 runs (72 to 81 atoms): 41 to 60 s each on 16 vCPUs (AMD EPYC, Intel Xeon).", "rev-vdW-DF2 force constants of an adsorbate by finite differences in our DFT code, 2 runs (81 atoms): 350 to 702 s each on 16 vCPUs (AMD EPYC, Intel Xeon)."]}